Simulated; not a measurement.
{"formula": "Ba3CaNb2O9", "space_group": "P-3m1", "property": "Seebeck coefficient against doping and temperature", "of": {"carriers": "holes"}, "method": {"name": "Boltzmann equation at a constant relaxation time, on HSE06's bands with spin–orbit coupling, as our own script fitted them to its levels and r²SCAN's", "program": "The DFT code and BoltzTraP2 26.3.1", "known_error": "In our only tests with gaps over 1 eV in r²SCAN, on three oxides and TiCoSb, whose gaps reach 2.2 eV, it fell short of all 14 measured coefficients, typically by a third."}, "notes": ["BoltzTraP2 interpolated the bands from 167 k-points that symmetry leaves distinct, and misses further points near the edges by about 1 meV.", "Each mass is that of one parabolic band with as many holes and the same conductivity or Seebeck coefficient.", "The values without an axis are for grains of all orientations side by side.", "While one sign of carrier conducts, the coefficient depends on how the relaxation time changes with energy, and not on its length. The second set of values has scattering in proportion to the density of states, which in doped crystals missed measurements by more, nearly always falling short, and sometimes had the wrong sign.", "Doping only moves the Fermi level in the static crystal's bands, which is crude at 10²¹ per cm³. Phonon drag and polarons are left out, and whether the crystal can be so doped or so heated isn't calculated.", "The remaining notes are on the crystal's structure and ground state.", "In a wide-gap oxide of Ti, V, Nb, Ta, Mo or W, the gap in r²SCAN is typically 0 to 15% below the measured edge of absorption, by our tests."], "caution": "Some of these results are doubtful; see the notes after them.", "values": {"net_doping_per_cm3": [1e+18, 1e+19, 1e+20, 1e+21], "seebeck_coefficient_microvolt_per_K": {"300 K": [750, 552, 355, 165], "600 K": [812, 614, 415, 217], "900 K": [844, 645, 447, 248]}, "seebeck_coefficient_with_scattering_by_density_of_states_microvolt_per_K": {"300 K": [687, 489, 297, 137], "600 K": [786, 587, 390, 199], "900 K": [827, 628, 430, 234]}, "seebeck_coefficient_by_axis_microvolt_per_K": {"a": {"300 K": [754, 555, 358, 169], "600 K": [818, 620, 422, 224], "900 K": [850, 652, 454, 255]}, "c": {"300 K": [741, 543, 346, 156], "600 K": [796, 597, 399, 199], "900 K": [823, 625, 427, 227]}}, "conductivity_over_relaxation_time_1e18_per_ohm_m_s": {"300 K": [0.012, 0.12, 1.2, 12], "600 K": [0.011, 0.11, 1.1, 10], "900 K": [0.0095, 0.095, 0.95, 9.2]}, "conductivity_over_relaxation_time_by_axis_1e18_per_ohm_m_s": {"a": {"300 K": [0.013, 0.13, 1.3, 13], "600 K": [0.012, 0.12, 1.2, 12], "900 K": [0.011, 0.11, 1.1, 10]}, "c": {"300 K": [0.011, 0.11, 1.1, 10], "600 K": [0.009, 0.089, 0.89, 8.4], "900 K": [0.0072, 0.072, 0.72, 6.8]}}, "fermi_level_below_the_valence_band_top_eV": {"300 K": [-0.15, -0.09, -0.03, 0.04], "600 K": [-0.37, -0.25, -0.13, 0.0], "900 K": [-0.6, -0.42, -0.24, -0.05]}, "conductivity_mass_in_electron_masses": {"300 K": [2.3, 2.3, 2.3, 2.4], "600 K": [2.6, 2.6, 2.6, 2.7], "900 K": [3.0, 3.0, 3.0, 3.1]}, "seebeck_mass_in_electron_masses": {"300 K": [7.3, 7.3, 7.3, 7.1], "600 K": [5.9, 5.9, 5.9, 5.6], "900 K": [5.0, 5.0, 5.0, 4.8]}, "highest_power_factor_over_relaxation_time_1e10_W_per_m_K2_s": {"300 K": 33, "600 K": 49, "900 K": 57}, "doping_at_that_power_factor_per_cm3": {"300 K": 1e+21, "600 K": 1e+21, "900 K": 1e+21}, "seebeck_coefficient_at_that_power_factor_microvolt_per_K": {"300 K": 165, "600 K": 217, "900 K": 248}, "gap_of_these_bands_eV": 4.28}, "structure": {"cell": {"a": 5.913, "c": 7.303}, "sites": [["Ba", "1a", 0, 0, 0], ["Ba", "2d", "1/3", "2/3", 0.3271], ["Ca", "1b", 0, 0, 0.5], ["Nb", "2d", "1/3", "2/3", 0.8295], ["O", "3e", 0.5, 0, 0], ["O", "6i", 0.177, 0.823, 0.6867]], "relaxed_in": "r²SCAN", "starting_structure": "a calculated one from the Materials Project"}, "ground_state": {"method": "r²SCAN", "program": "dft", "energy_above_hull_meV_per_atom": 0, "magnetic_order": "none"}, "notes_on_the_results": {"notes": ["The bands are r²SCAN's, corrected by a fit to HSE06's own levels at 36 k-points. Near the edges the fit misses a point that is left out of it by about 2 meV, on average.", "The bands have a gap of 4.28 eV, against a gap of 3.31 eV in r²SCAN with spin–orbit coupling.", "Within 0.3 eV of their top, the valence bands have maxima at A (one valley, shared by 2 bands) and at A (one valley, 0.02 eV lower). Valleys with a barrier of under 15 meV between them count as one.", "The highest power factor is sought among the dopings of 10¹⁷ to 10²¹ per cm³ that give the coefficient the carriers' own sign, and leave the Fermi level within 0.5 eV of the gap. At 300, 600 and 900 K it is still rising at one of those limits."]}, "run_times": {"this_property": ["r²SCAN+SOC single point with band energies, 4 runs (15 atoms, 4×4×4 k-mesh): from 10 s (bands at 6 k-points) to 39 s (bands at 88 k-points) on 16 vCPUs (AMD EPYC), summing to 92 s.", "Gaussian-process model of a hybrid's correction to the bands, 3 runs: 1 to 3 s each on 4 vCPUs (AMD EPYC), summing to 6 s.", "HSE06+SOC single point with band energies, 2 runs (15 atoms, 18 k-points, light settings): 1.7 min (bands at 12 k-points) and 2.5 min (bands at 18 k-points) on 16 vCPUs (AMD EPYC).", "BoltzTraP2, band interpolation and Boltzmann transport (15 atoms, 15 bands, 167 irreducible k-points): 5 s on 4 vCPUs (AMD EPYC).", "BoltzTraP2, band interpolation and search for valleys (15 atoms, 15 bands, 167 irreducible k-points): 3 s on 4 vCPUs (AMD EPYC).", "Together these used 91 vCPU-minutes."]}}